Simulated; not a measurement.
{"formula": "MgRuO4", "space_group": "P2_1/c", "property": "dielectric response", "method": {"name": "PBEsol+U (U = 3.5 eV on Ru) perturbation theory, at 0 K", "program": "dft", "known_error": "In our tests of PBEsol on magnetic insulators, nearly all with a U, the electronic permittivity was typically 17% above the measured one (17 crystals, whose mean errors ran from 5 to 40%), and the static one typically 15% off, mostly too high, and at worst by about 43% (19, many measured at room temperature), but no tested crystal had a moment on a 4d or 5d metal."}, "notes": ["HSE06, or a U, can also open a gap in a crystal that is really a metal, and an insulator's response then doesn't apply to it.", "The remaining notes are on the crystal's structure and ground state.", "Without a U, r²SCAN can turn an insulating oxide or halide with moments into a metal.", "r²SCAN can give a metal moments that are too large, or that the real one lacks, and can choose the wrong order."], "caution": "Some of these results are doubtful; see the notes after them.", "structure": {"cell": {"a": 5.537, "b": 4.589, "c": 5.499, "beta": 113.35}, "sites": [["Mg", "2a", 0, 0, 0], ["Ru", "2d", 0.5, 0, 0.5], ["O", "4e", 0.1834, 0.1909, 0.369], ["O", "4e", 0.3542, 0.7242, 0.6712]], "relaxed_in": "r²SCAN", "starting_structure": "a calculated one from the Alexandria database"}, "values": {"static_permittivity": null, "electronic_permittivity": null, "ionic_permittivity": null, "refractive_index": null, "principal_refractive_indices": null, "birefringence": null, "reflectance_below_the_gap": null, "electronic_polarisability_Å3_per_formula_unit": null, "static_permittivity_tensor": null, "electronic_permittivity_tensor": null, "born_charges_e": null, "infrared_active_frequencies_cm-1": null, "permittivity_that_each_adds": null, "other_optical_frequencies_cm-1": null, "highest_polar_longitudinal_frequency_cm-1": null}, "ground_state": {"method": "r²SCAN", "program": "dft", "energy_above_hull_meV_per_atom": 67, "magnetic_order": "antiferromagnetic"}, "notes_on_the_results": {"notes": ["No permittivity is given. In r²SCAN the gap is under 0.3 eV, so the crystal was relaxed again in PBEsol+U, with a U of 3.5 eV on Ru. These results are for that crystal, and the structure that is given is the one from which it began. The new cell is the same size. In PBEsol+U the crystal has no gap, so it screens a steady field completely.", "The crystal has no gap in r²SCAN, and a separate run found one of 0.78 eV in HSE06.", "The remaining notes are on the crystal's structure and ground state.", "The ground state leaves out spin–orbit coupling, which is strong on Ru, and can change or remove the moments, and with them the order and any gap."]}, "run_times": {"this_property": ["PBEsol+U single point, 12 runs (24 atoms, spin-polarised): from 8 s (24 k-points, light settings) to 12 s (50 k-points) on 4 vCPUs, summing to 2.1 min.", "PBEsol+U single point (24 atoms, 360 k-points, spin-polarised): 43 s on 16 vCPUs (Intel Xeon).", "PBEsol+U search for the lowest filling of the orbitals, 2 runs (24 atoms, 12 k-points, spin-polarised, light settings): 7 to 10 s each on 4 vCPUs.", "PBEsol+U relaxation (24 atoms, 144 k-points, spin-polarised, 7 steps): 19 s on 16 vCPUs (AMD EPYC).", "PBEsol+U single point with band energies, 3 runs (24 atoms, 360 k-points, spin-polarised): from 14 s (bands at 20 k-points) to 46 s (bands at 266 k-points) on 16 vCPUs (AMD EPYC), summing to 76 s.", "Together these used 46 vCPU-minutes."]}}